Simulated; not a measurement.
{"step": "Ru(dmbd)(CO)2* → Ru(dmbd)(CO)* + CO*", "abbreviations": {"dmbd": "2,3-dimethylbutadiene, C6H10"}, "face": "RuAl(100)", "about": "Part of a network of reactions for the thermal atomic layer deposition of RuAl on itself. The slab was cut from the crystal at rev-vdW-DF2's lattice (a = 2.993 Å), and is 8.8 Å thick, with its lowest 57% of atoms held and Al outermost. In rev-vdW-DF2 it had the lowest surface energy of 8 endings of 5 low-index faces that aren't polar, each in its smallest cell, at chemical potentials midway between those of the film's equilibria with its two neighbouring solids. In rev-vdW-DF2's tests of this slab with Cl, CO and an adatom, a finer k-mesh than the energies' moved an energy of adsorption by up to 0.02 eV (0.9%), a wider cell (where the site was the same) by 0.02 eV (0.9%), and more held layers by 0.02 eV (1.2%), where the percentages are of those energies' mean size.", "method": "Plane-wave PAW DFT in our DFT code. rev-vdW-DF2 made the structures and vibrations, from starts that learned potentials proposed, and r²SCAN+rVV10, optB88-vdW and RPBE are single points on those structures. optB88-vdW is close kin to rev-vdW-DF2, so their agreement shows little, and RPBE has no dispersion, so it binds large fragments too weakly. A star marks what is adsorbed. Each fragment is alone in its cell on a clean face, where a film that grows is crowded and rough. Energies are electronic, with no zero-point energy unless they say so. The slab is Al72Ru54, with its lowest 72 atoms held, in a cell of 1.61 nm² by 27.5 Å, with a dipole correction. Its k-mesh is 2×2 shifted for structures and 3×3 for energies, which are extrapolated from a Gaussian smearing of 0.2 eV. Each energy had a search for lower electronic states. rev-vdW-DF2's also tested for a magnet, and the other methods have spin only where it found one. Wavenumbers are with the slab held still, so by the reduced mass the stretch of a bond to one of its atoms is too low, by up to about half where that atom is much the lighter. Reactants and products are each at their lowest found, and apart, from runs that aren't among those timed here. Atoms count as bonded within 1.22 times the sum of their covalent radii plus 0.1 Å, and hollows of different stacking aren't told apart.", "search": "The learned potential PET-MAD began 18 scans and 40 guesses with the bonds half made, and refined the lowest, which it also tried at 24 other places. Another learned potential climbed from 32 copies of the lowest tops. DFT tried 2 of the lowest paths, and a lower one may exist. Moves between sites and conformers are taken to be faster than the step. One calculator jumped between all these structures, which is the likely cause of any warning on its trajectory's energy.", "known_errors": ["Against 15 barriers of small molecules on Ru, Rh, Ir and NiAl, derived from measurements (three are those of functionals that match molecular beams, one of them RPBE), the mean absolute error was 0.41 eV (46% of the mean size) in rev-vdW-DF2, 0.50 (55%) in r²SCAN+rVV10, 0.35 (39%) in optB88-vdW and 0.16 (18%) in RPBE. On average rev-vdW-DF2 put the 7 from the gas 0.56 eV (77%) too low, the 5 splittings on the surface 0.29 eV (31%) too low and the 3 recombinations 0.28 eV (22%) too high. In rev-vdW-DF2, 29 differences between them of over 0.2 eV (0.87 on average) were 58% off, and 86% had the right sign. So rev-vdW-DF2 missed our pass mark (0.2 eV and 25%, with differences under 50% off and 85% right in sign). RPBE met it. Trends between faces are barely tested. No measured case had a halogen, a precursor or a large ligand, or was on Mo or a silicide.", "In all 26 whole reactions that were checked against tabulated enthalpies (of metal halides, carbonyls and RuO₄), all four methods put the way from the gaseous precursor to the film too far uphill, by a mean 1.6 to 1.9 eV a molecule (47% to 57% of the mean size). Their spread doesn't show this error, and how it's shared among the steps is unknown.", "A random 162 steps were searched again on PET-MAD alone, about three times as hard and from another seed. In rev-vdW-DF2 its top was over 0.1 eV lower (about 14% of a typical barrier) in 24, and that much higher in 11. Only 10 of the lower ones were converged saddles that lead to the products, and those were at most 0.5 eV lower.", "As a test of the program alone, VASP made r²SCAN+rVV10 single points on the same structures for 1099 steps of smaller fragments without spin. Its barriers differed from our DFT code's by a mean 0.004 eV (0.6% of their mean size), and by at most 0.03."], "outcome": "The top is a saddle that was converged on DFT's forces, with a negative curvature along its mode. DFT relaxations from its two sides gave the structures before and after it. Those could stop at 0.05 eV/Å, so either may be a shelf and no true minimum.", "top_above_the_reactants_eV": {"rev-vdW-DF2": 0.49, "r²SCAN+rVV10": 0.38, "optB88-vdW": 0.61, "RPBE": 0.7, "range": "0.32 eV, 59% of their mean size (0.23 eV without RPBE)"}, "reaction_energy_eV": {"rev-vdW-DF2": -0.13, "r²SCAN+rVV10": -0.13, "optB88-vdW": -0.12, "RPBE": -0.34, "range": "0.22 eV, 122% of their mean size (0.01 eV without RPBE)", "signs": "agree"}, "rates": {"about": "By transition-state theory, at kT/h over the highest in free energy of the top and the two sides, with no tunnelling, diffusion or count of equivalent paths. Where two fragments meet, a constant is per site, and is to be multiplied by both coverages. The adsorbate's atoms vibrate harmonically on a rigid slab, with imaginary modes and those under 50 cm⁻¹ raised to that, which understates the entropy of what is loosely bound.", "°C": [200, 300, 400], "forward": {"rev-vdW-DF2_zero_point_change_to_the_top_eV": 0.0, "rev-vdW-DF2_prefactor_over_the_top_at_300_°C_per_s": "2.9e+11", "log10_rate_constant_per_s": {"rev-vdW-DF2": [6.3, 7.2, 7.8], "r²SCAN+rVV10": [7.4, 8.1, 8.5], "optB88-vdW": [5.0, 6.1, 6.9], "RPBE": [4.0, 5.2, 6.2], "range": [3.4, 2.9, 2.3], "range_without_RPBE": [2.4, 2.0, 1.6]}}, "backward": {"rev-vdW-DF2_zero_point_change_to_the_top_eV": 0.0, "rev-vdW-DF2_prefactor_over_the_top_at_300_°C_per_s": "1.5e+11", "log10_rate_constant_per_s": {"rev-vdW-DF2": [4.6, 5.7, 6.5], "r²SCAN+rVV10": [5.7, 6.6, 7.3], "optB88-vdW": [3.5, 4.8, 5.7], "RPBE": [0.1, 2.0, 3.4], "range": [5.6, 4.6, 3.9], "range_without_RPBE": [2.2, 1.8, 1.6]}}}, "in_rev-vdW-DF2": {"apart": {"Ru(dmbd)(CO)2*": "Ru to 4 Al and 1 Ru; C to 1 Al (×3)", "Ru(dmbd)(CO)*": "Ru to 4 Al and 1 Ru; C to 1 Al (×2)", "CO*": "C to 1 Al"}, "along_the_path": {"before": {"eV_against_the_top_on_the_structures_mesh": -0.02, "parting_Ru1–C18_Å": 2.32, "bonded": "Ru to 4 Al and 1 Ru; C to 1 Al (×2); C to 3 Al and 1 Ru; O to 1 Al"}, "top": {"eV_against_the_top_on_the_structures_mesh": 0.0, "parting_Ru1–C18_Å": 2.61, "bonded": "Ru to 4 Al and 1 Ru; C to 1 Al (×2); C to 3 Al and 1 Ru; O to 1 Al"}, "after": {"eV_against_the_top_on_the_structures_mesh": -0.41, "parting_Ru1–C18_Å": 3.47, "bonded": "Ru to 4 Al and 1 Ru; C to 1 Al (×2); C to 2 Al and 1 Ru"}}, "at_the_top": {"bonds_to_the_slab_Å": {"Ru1–Al(s)": [2.57, 2.62, 2.77, 2.81], "Ru1–Ru(s)": [3.02], "C2–Al(s)": [2.35], "C11–Al(s)": [2.48], "C18–Ru(s)": [1.98], "C18–Al(s)": [2.1, 2.29, 2.5], "O19–Al(s)": [1.99]}, "own_bonds_Å": {"Ru1–C2": 2.31, "Ru1–C5": 2.15, "C2–C5": 1.46, "C5–C6": 1.5, "Ru1–C10": 2.17, "C5–C10": 1.44, "Ru1–C11": 2.32, "C10–C11": 1.45, "C10–C14": 1.5, "C18–O19": 1.29, "Ru1–C20": 1.87, "C20–O21": 1.18}, "bader_charge_e": -2.75, "bader_charges_e": {"Ru1": -0.18, "C2": -0.42, "C5": -0.07, "C6": 0.04, "C10": -0.07, "C11": -0.37, "C14": 0.04, "C18": -0.08, "O19": -1.27, "C20": 0.66, "O21": -1.16}, "work_function_eV": {"clean": 3.39, "with_it": 3.39}, "d_band_centre_of_the_bonded_atoms_when_clean_eV": -1.23, "largest_move_of_a_slab_atom_Å": 0.26, "wavenumbers_cm-1": "8i 58 75 87 92 118 120 138 164 180 183 196 232 246 311 323 336 364 393 428 436 457 469 493 497 507 523 575 700 730 762 881 913 946 982 989 1017 1026 1036 1172 1221 1231 1301 1364 1371 1391 1403 1427 1428 1436 1448 1459 1851 2915 2927 2934 2938 2998 3001 3018 3034 3040 3041", "structure_Å": "Ru1 0.00 0.00 1.74; C2 -2.12 -0.54 2.48; H3 -3.00 0.13 2.48; H4 -2.42 -1.60 2.37; C5 -1.17 -0.25 3.54; C6 -1.45 0.83 4.55; H7 -2.07 0.43 5.37; H8 -2.01 1.65 4.07; H9 -0.54 1.25 4.98; C10 -0.03 -1.12 3.61; C11 0.09 -2.15 2.59; H12 1.00 -2.76 2.66; H13 -0.81 -2.76 2.40; C14 1.02 -1.02 4.69; H15 0.72 -1.65 5.54; H16 1.16 0.00 5.05; H17 1.99 -1.39 4.32; C18 -1.52 1.94 0.90; O19 -1.85 2.85 1.76; C20 1.44 1.03 2.35; O21 2.26 1.65 2.92; Ru(s) 0.10 -0.24 -1.27; Al(s) 0.39 1.87 0.03; Al(s) 2.19 -0.25 0.06; Al(s) -2.02 -0.38 0.13; Al(s) 0.14 -2.29 0.12; Ru(s) -1.94 1.84 -1.03; Al(s) -2.02 4.05 0.18"}}, "notes": ["Whatever has over nine atoms other than H is in a wider cell than the rest. Each energy is taken against its own cell's clean slab."], "run_times": ["a search for a fragment's poses with the learned potential PET-MAD (147 atoms): 1,246 s on 16 vCPUs (AMD EPYC).", "a search for a step's saddles with the learned potential PET-MAD (147 atoms): 2,005 s on 16 vCPUs (AMD EPYC).", "rev-vdW-DF2 search for a saddle and its ends in our DFT code, with the learned potential PET-MAD choosing the steps (147 atoms): 1,642 s on 16 vCPUs (AMD EPYC).", "rev-vdW-DF2 relaxation of a slab in our DFT code (126 atoms): 84 s on 16 vCPUs (AMD EPYC).", "rev-vdW-DF2 single point on a slab in our DFT code, with a search for lower electronic states, 3 runs (126 to 147 atoms): 52 to 442 s each on 16 vCPUs (AMD EPYC).", "r²SCAN+rVV10 single point on a slab in our DFT code, with a search for lower electronic states, 2 runs (126 to 147 atoms): 325 to 412 s each on 16 vCPUs (AMD EPYC).", "optB88-vdW single point on a slab in our DFT code, with a search for lower electronic states, 2 runs (126 to 147 atoms): 91 to 113 s each on 16 vCPUs (AMD EPYC).", "RPBE single point on a slab in our DFT code, with a search for lower electronic states, 2 runs (126 to 147 atoms): 63 to 97 s each on 16 vCPUs (AMD EPYC).", "searches for saddles and their ends with a learned potential, and not DFT (147 atoms): 24 s on one shared H100.", "rev-vdW-DF2 force constants of an adsorbate by finite differences in our DFT code, 4 runs (147 atoms): 932 to 1,507 s each on 16 vCPUs (AMD EPYC)."]}